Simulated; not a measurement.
{"formula": "CuScS2", "space_group": "P3m1", "property": "piezoelectric response", "method": {"name": "r²SCAN, from the Berry phases and stresses of strained cells, the Born charges and the vibrations at Γ, at 0 K", "program": "dft", "known_error": "In our tests of r²SCAN on three crystals like wurtzite, d₃₃ was 2 to 20% from the measured one, and a soft crystal's coefficients, or those whose electrons' and atoms' parts largely cancel, can be much further off."}, "notes": ["The coefficients are the independent ones of one domain, in Voigt's notation, with x along a and y in the plane of a and b. e is for a held strain, and d for a free crystal.", "The remaining notes are on the crystal's structure and ground state.", "r²SCAN puts Cu's and Ag's filled d levels too high, so such a compound's gap is typically 0.6 to 1.1 eV too narrow, and can close."], "values": {"largest_longitudinal_e_C_per_m2": 0.51, "largest_longitudinal_d_pC_per_N": 4.9, "largest_shear_d_pC_per_N": 9.1, "size_of_hydrostatic_d_pC_per_N": 1.5, "largest_longitudinal_g_mV_m_per_N": 28.1, "largest_thickness_coupling_k2_percent": 1.0, "largest_shear_thickness_coupling_k2_percent": 1.9, "largest_clamped_film_e31f_C_per_m2": 0.46, "largest_harvesting_figure_GPa": 1.2, "e_C_per_m2": {"e15": 0.25, "e22": -0.37, "e31": 0.16, "e33": 0.09}, "d_pC_per_N": {"d15": 6.4, "d22": -3.2, "d31": 0.7, "d33": 0.1}, "elastic_constants_GPa": {"C11": 159, "C12": 60.0, "C13": 55.8, "C33": 159, "C44": 30.9, "C14": 7.7}}, "structure": {"cell": {"a": 3.734, "c": 5.998}, "sites": [["Cu", "1a", 0, 0, 0], ["Sc", "1b", "1/3", "2/3", 0.3988], ["S", "1a", 0, 0, 0.6232], ["S", "1c", "2/3", "1/3", 0.1401]], "relaxed_in": "r²SCAN", "starting_structure": "a measured one from the Crystallography Open Database"}, "ground_state": {"method": "r²SCAN", "program": "dft", "energy_above_hull_meV_per_atom": 0, "magnetic_order": "none"}, "notes_on_the_results": {"notes": ["The longitudinal e is largest in size along (x, y, z) = (0.00, −0.92, 0.39), at +0.51 C/m². Of that, −0.24 comes from the electrons with the atoms held, and +0.75 from the atoms' shifts, to which the vibration at 238 cm⁻¹ (61% S and 32% Sc, by kinetic energy) gives +0.96.", "A plate's most nearly longitudinal thickness vibration has a coupling k² of up to 1.0%, with the plate's normal along (x, y, z) = (0.00, −0.87, 0.50). Along it, the static permittivity with the cell held is 18.8, and the stiffness against stretching is 154 GPa. A shear thickness vibration's k² is up to 1.9%, with the normal along a.", "In a film that its substrate holds in the plane, the transverse coefficient e₃₁,f, which is the charge on its faces for a stretch in the plane, is up to 0.46 C/m² in size, with the film's normal along (x, y, z) = (0.00, −0.97, 0.25). The harvesting figure e₃₁,f²/ε is up to 1.2 GPa, with the normal along (x, y, z) = (0.00, −0.96, 0.29), where the film's relative permittivity is 20.5.", "In size, the largest longitudinal d is 4.9 pC/N, along (x, y, z) = (0.00, −0.91, 0.41). The largest voltage coefficient g of a plate with electrodes on its faces, which is d over the free crystal's permittivity, both along its normal, is 28.1 mV m/N, along (x, y, z) = (0.00, −0.87, 0.50). The largest shear coefficient of any cut is 9.1 pC/N in size, with the field along a, and the shear in a plane that contains the field. The hydrostatic coefficient, which is the polarisation that an equal pressure on all sides gives, is 1.5 pC/N in size. For a field along the polar axis, in whichever sense gives the larger result, the least of the three principal strain coefficients is 0.1 pC/N. That is no further from zero than its error of 0.8 pC/N, so its sign isn't settled."]}, "run_times": {"this_property": ["r²SCAN DFPT Γ-point phonons, permittivity and Born charges with their ground state (4 atoms, 243 k-points, 400-point k-mesh for the field's response in a reduced basis): 2.0 min on 4 vCPUs (AMD EPYC).", "r²SCAN single point with Berry-phase polarisation, 5 runs (4 atoms, 486 k-points): 9 to 16 s each on 4 vCPUs (AMD EPYC), summing to 70 s.", "Together these used 13 vCPU-minutes."]}}